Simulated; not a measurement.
{"formula": "Tl2PaU2Se6", "space_group": "C2/m", "property": "effective masses", "method": {"name": "r²SCAN+rVV10 without spin–orbit coupling or phonons, as the bare bands' conductivity masses, averaged over each edge's carriers at 300 K", "program": "The DFT code and BoltzTraP2 26.3.1", "known_error": "We have no test on magnets or on bands as narrow as its holes', whose masses depend strongly on the functional, and whose real carriers often hop as small polarons."}, "notes": ["A carrier's mass is the harmonic mean over directions.", "The distance to the next band is the least at one k-point, among the states within 0.1 eV of the edge.", "A density-of-states mass is that of one band with both spins which would hold as many carriers.", "The moments are held in their order, which a real crystal may have lost at 300 K. Another order, even of nearly the same energy, can halve or double a heavy mass.", "Values are capped at 50 mₑ. A heavier mass is only rough, and the interpolation's noise can make it far too light.", "In reality an actinide's 5f bands are much changed by spin–orbit coupling and by correlation, which are left out, so the figures for any edge that is made of them are only a rough guide.", "Coordinates of k are in the reciprocal axes of the conventional cell.", "The remaining notes are on the crystal's structure and ground state.", "Few compounds of Pa have been made, so a missing competing phase is likelier than usual.", "A partly filled 5f shell has several states in r²SCAN, and a calculation can end in one that is up to 0.1 eV per atom above the lowest, with another gap and another ranking of the magnetic orders.", "The ground state's moments on protactinium and uranium are the spins alone, without the orbital moments that spin–orbit coupling brings. The real moments on protactinium and uranium, and their order, may be quite different, or they may vanish.", "r²SCAN puts the filled 5f levels of protactinium and uranium too high and the empty ones too low, so the real gap may be much wider than r²SCAN's.", "The ground state's two gaps alone don't show whether spin–orbit coupling has inverted the bands.", "With spin–orbit coupling a gap in r²SCAN+rVV10 is usually too narrow, unless the bands are inverted, so it needn't be nearer the real one than the gap without.", "r²SCAN+rVV10 can choose the wrong magnetic order, or give one to a crystal that really has none."], "caution": "Some of these results are doubtful; see the notes after them.", "structure": {"cell": {"a": 7.276, "b": 12.576, "c": 8.1, "beta": 107.57}, "sites": [["Tl", "4g", 0, 0.1684, 0], ["Pa", "2c", 0, 0, 0.5], ["U", "4h", 0, 0.3337, 0.5], ["Se", "4i", 0.2551, 0, 0.289], ["Se", "8j", 0.2338, 0.1638, 0.7093]], "relaxed_in": "r²SCAN+rVV10", "starting_structure": "a calculated one from the Alexandria database"}, "values": {"electron_mass_mₑ": 1.9, "electron_masses_by_direction_mₑ": {"along b": 1.2, "along a": 1.6, "normal to the ab plane": 12}, "electron_density_of_states_mass_mₑ": 2.5, "effective_density_of_conduction_states_at_300_K_per_cm3": 9.7e+19, "conduction_bottom_at": "near k = (0.11, 1, −0.24)", "distance_to_the_next_conduction_band_of_its_spin_eV": 0.01, "distance_to_the_conduction_bottom_of_the_other_spin_eV": 0.41, "hole_mass_mₑ": 13, "hole_masses_by_direction_mₑ": {"along a": 8.2, "along b": 11, "normal to the ab plane": "over 50"}, "hole_density_of_states_mass_mₑ": 15, "effective_density_of_valence_states_at_300_K_per_cm3": 1.5e+21, "valence_top_at": "near k = (0.34, 1, −0.36)", "distance_to_the_next_valence_band_of_its_spin_eV": 0.0, "distance_to_the_valence_top_of_the_other_spin_eV": 1.49}, "ground_state": {"method": "r²SCAN+rVV10", "program": "dft", "energy_above_hull_meV_per_atom": 45, "magnetic_order": "ferromagnetic", "kind_of_order_is_decided_in_this_method": false}, "notes_on_the_results": {"notes": ["Holes, whose edge lies at a point near k = (0.34, 1, −0.36): 8.18 mₑ along a, 10.9 along b and 86 normal to the ab plane, with a harmonic mean of 13.3. Their density-of-states mass, that of one band with both spins which would hold as many carriers as all their valleys do, is 15.5 mₑ. At the edge's own wavevector, the next band of its spin lies 0.07 eV lower. Among the states within 0.1 eV of the edge, that vertical distance falls to zero. The other spin's edge lies about 1.49 eV lower.", "HSE06 puts the conduction bottom at zone-boundary point k = (0, 1, 0), so the electrons' masses may differ from these.", "HSE06 puts the valence top at zone-boundary point k = (0, 1, 0.5), so the holes' masses may differ from these.", "The gap of these bands, 0.50 eV, is well under HSE06's, 1.08, so their edges may be other states than the real ones, or have other shapes.", "A check of the slopes at some points suggests that the interpolation makes the holes about 11% too heavy.", "The remaining notes are on the crystal's structure and ground state.", "The magnetic order is undecided, since the states that were compared may fill their orbitals differently."]}, "run_times": {"this_property": ["r²SCAN+rVV10 single point with band energies, 7 runs (11 atoms, 5×5×5 k-mesh, spin-polarised): from 95 s (bands at 2 k-points) to 3.4 min (bands at 278 k-points) on 16 vCPUs (Intel Xeon), summing to 18 min.", "BoltzTraP2, band interpolation and Boltzmann transport (11 atoms, 14 bands, 622 irreducible k-points): 39 s on 4 vCPUs (AMD EPYC).", "Together these used 5.0 vCPU-hours."]}}